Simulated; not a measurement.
{"formula": "Ti3MoN4", "space_group": "Pm-3m", "property": "electron–phonon coupling and superconductivity", "method": {"name": "An attempt at harmonic phonons and their coupling to the electrons by linear response in r²SCAN, without spin–orbit coupling", "program": "dft", "known_error": "In our tests, several metals that have been made had an imaginary phonon in PBEsol, and of the 48 that didn't, three had one in r²SCAN."}, "structure": {"cell": {"a": 4.254}, "sites": [["Ti", "3c", 0, 0.5, 0.5], ["Mo", "1a", 0, 0, 0], ["N", "1b", 0.5, 0.5, 0.5], ["N", "3d", 0.5, 0, 0]], "relaxed_in": "r²SCAN", "starting_structure": "an ordered model of a disordered alloy, made by putting other elements into a structure from the Materials Project or the Crystallography Open Database and relaxing it with the learned potential PET-OMat"}, "values": {"electron_phonon_coupling_lambda": null, "superconducting_temperature_K": null}, "ground_state": {"method": "r²SCAN", "program": "dft", "energy_above_hull_meV_per_atom": 95, "magnetic_order": "none"}, "notes_on_the_results": {"notes": ["No value is given. In r²SCAN it has an imaginary harmonic phonon, of 14.8i meV at Γ. The crystal may distort, or be held by its atoms' own motion, or the functional may be wrong. Over the three modes of that frequency, N has 44% of the atoms' mean square displacement, Ti 30% and Mo 26%. Of the mean square motion between N and its nearest neighbours (Ti and Mo), nearly all is across the bonds. The run stops at the first phonon past about 2.5i meV, so any that it hadn't reached may be more strongly imaginary."]}, "run_times": {"this_property": ["r²SCAN single point, 2 runs (8 atoms): 5 s (108 k-points) and 6 s (1,024 k-points) on 4 vCPUs (AMD EPYC).", "r²SCAN relaxation (8 atoms, 500 k-points, 4 steps): 8 s on 4 vCPUs (AMD EPYC).", "r²SCAN DFPT electron–phonon coupling with its ground state, Boltzmann resistivity and Eliashberg equations, stopped early after an imaginary phonon (8 atoms, 9×9×9 k-mesh, 3×3×3 q-mesh): 2.4 min on 60 vCPUs (Intel Xeon).", "Together these used 2.5 vCPU-hours."]}}